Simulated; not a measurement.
{"formula": "BaP10", "space_group": "Cmc2_1", "property": "point defect", "of": {"defect": "P vacancy", "site": ["P", "4a", 0, 0.4471, 0.9404]}, "method": {"name": "HSE06 supercell at one k-point, with the atoms held where r²SCAN left them after a search in PBEsol, and corrected for its size", "program": "VASP 6.6.1, with our DFT code for the band gap and the permittivities, and pydefect 0.10.1 for the correction", "known_error": "This sort of defect wasn't checked systematically, but donors' levels deeper than 0.1 eV were 0.3 eV from measured ones on average, and anion vacancies' 0.5 eV."}, "notes": ["Only the nearest neighbours are listed, so longer bonds may be left out.", "The remaining notes are on the crystal's structure and ground state.", "The gap in r²SCAN is typically 20 to 30% too narrow, by our tests."], "caution": "Some of these results are doubtful; see the notes after them.", "values": {"host_band_gap_eV": 1.95, "stable_charges": [1, -1], "further_charges_may_be_stable": true, "transition_levels": [{"charges": "+1/-1", "above_valence_band_eV": 1.26, "below_conduction_band_eV": 0.69}]}, "structure": {"cell": {"a": 6.485, "b": 12.864, "c": 12.119}, "sites": [["Ba", "4a", 0, 0.1868, 0], ["P", "4a", 0, 0.0682, 0.4482], ["P", "4a", 0, 0.0907, 0.726], ["P", "4a", 0, 0.1879, 0.5779], ["P", "4a", 0, 0.3901, 0.4005], ["P", "4a", 0, 0.4087, 0.2234], ["P", "4a", 0, 0.4471, 0.9404], ["P", "8b", 0.2453, 0.3746, 0.8409], ["P", "8b", 0.2496, 0.0228, 0.1906]], "relaxed_in": "r²SCAN", "starting_structure": "a calculated one from the Materials Project"}, "ground_state": {"method": "r²SCAN", "program": "our DFT code", "energy_above_hull_meV_per_atom": 0, "magnetic_order": "none"}, "notes_on_the_results": {"notes": ["Charges from +3 to −1 were calculated, in a supercell of 66 atoms whose images lie 11.7 Å apart. There, at one mean-value k-point, away from Γ, VASP relaxed 17 defect structures with PBEsol, and then, with r²SCAN, the best at each charge that the defect held. A relaxation stops, often at its first step in the second functional, once it is predicted to gain under 4 meV more in the first or 8 meV in the second, and that gain is counted. One that runs out of steps may have up to 50 meV left. The size correction (after Kumagai and Oba) uses a static permittivity of 10.1 to 14.3 by axis. Of three sites it is on the one that is lowest at a charge of +1, by 0.27 and 2.32 eV in PBEsol. Its other charges were started only there, and on another site its levels may differ. Of the eight sites that P has, only three were calculated.", "VASP then ran HSE06 on three of the defect's structures and on the perfect cell, with the atoms held. Those are the states that were stable in r²SCAN or might become so, and the hybrid hasn't tested any other charge. The valence-band top is the perfect cell's highest level, moved by r²SCAN's step from its k-point to the true top, and the gap of 1.9 eV is HSE06's by our DFT code.", "As the Fermi level rises through the gap, the defect's charge seems to go from +1 to −1. (+1/−1) lies 1.26 eV above the valence-band top and 0.69 eV below the conduction-band bottom. It takes more than one electron at once (negative U), and there the charge 0 lies 0.34 eV higher.", "Counting from the valence-band top, the study from r²SCAN's energies, in the same gap, has (+1/−1) at 1.22 eV.", "At a charge of +1, one P atom nearby moves 1.3 Å, to lie between two empty sites, and then has 3 P at 2.23 to 2.31 Å. At a charge of −1, its 3 nearest P (at first 2.15 to 2.20 Å away) move by up to 0.7 Å outwards and 0.6 Å inwards, and two P have formed a bond of 2.23 Å.", "The study in r²SCAN has these doubts, which the hybrid hasn't tested. A separate search, for the crystal's doping limits, found this defect lower, with a formation energy at the valence-band top of 2.10 eV at a charge of −1, though perhaps on another site. So a stable charge or a level may be missing or wrong here."]}, "run_times": {"this_property": ["Our DFT code, r²SCAN single point (22 atoms, 24 k-points): 17 s on 4 vCPUs (Intel Xeon 6975P-C).", "Our DFT code, HSE06 single point with band energies (22 atoms, 75 k-points, bands at 5 k-points): 7.6 min on 32 vCPUs (Intel Xeon).", "Our DFT code, r²SCAN single point with band energies (22 atoms, 75 k-points, bands at 4 k-points): 14 s on 4 vCPUs (AMD EPYC 9R45).", "Our DFT code, r²SCAN DFPT Γ-point phonons, permittivity and Born charges with their ground state (22 atoms, 48 k-points, further k-points of its own for the field's response): 2.4 min on 16 vCPUs (AMD EPYC).", "pydefect, finite-size charge corrections, 18 runs: 2 to 4 s each on 4 vCPUs, summing to 51 s.", "Its runs, timed or not, include those on the perfect crystal, and the semilocal search for the defect's structures."]}}